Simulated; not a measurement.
{"formula": "CoInTiS3", "space_group": "P2_1/m", "property": "effective masses", "method": {"name": "r²SCAN without spin–orbit coupling or phonons, as the bare bands' conductivity masses, averaged over each edge's carriers at 300 K", "program": "The DFT code and BoltzTraP2 26.3.1", "known_error": "We have no test on magnets, whose masses depend strongly on the functional."}, "notes": ["A carrier's mass is the harmonic mean over directions.", "The distance to the next band is the least at one k-point, among the states within 0.1 eV of the edge.", "Spin–orbit coupling on its heavy atoms can change the masses markedly.", "The moments are held in their order, which a real crystal may have lost at 300 K. Another order, even of nearly the same energy, can halve or double a heavy mass.", "Coordinates of k are in the reciprocal axes of the conventional cell.", "The remaining notes are on the crystal's structure and ground state.", "A non-collinear magnetic order, of which none was calculated, may be lower.", "r²SCAN's large moments can open a gap in a chalcogenide or pnictide of Fe, Co or Ni that is really a metal, as FeSe is, though a real gap may also be over twice as wide.", "r²SCAN can choose the wrong magnetic order, or give one to a crystal that really has none.", "r²SCAN puts the magnetic metals Cr, Fe and Co too low in energy beside many of their compounds, so this crystal's energy above the hull may be too high."], "caution": "Some of these results are doubtful; see the notes after them.", "structure": {"cell": {"a": 7.755, "b": 3.497, "c": 10.031, "beta": 115.28}, "sites": [["Co", "2e", 0.0627, 0.25, 0.1158], ["In", "2e", 0.3269, 0.25, 0.7814], ["Ti", "2e", 0.7115, 0.25, 0.6643], ["S", "2e", 0.0783, 0.25, 0.3425], ["S", "2e", 0.5457, 0.25, 0.3847], ["S", "2e", 0.7686, 0.25, 0.9173]], "relaxed_in": "r²SCAN", "starting_structure": "a calculated one from the Alexandria database"}, "values": {"electron_mass_mₑ": 1.9, "electron_masses_by_direction_mₑ": {"along b": 0.9, "along [101]": 2.7, "at 15° from [10−1]": 10}, "electron_mass_within_layers_mₑ": 1.3, "electron_density_of_states_mass_mₑ": 3.2, "effective_density_of_conduction_states_at_300_K_per_cm3": 1.5e+20, "conduction_bottom_at": "near k = (0.27, 0, 0.1)", "distance_to_the_next_conduction_band_of_its_spin_eV": 0.03, "hole_mass_mₑ": 2.6, "hole_masses_by_direction_mₑ": {"at 2° from the normal to the bc plane": 1.7, "along b": 2.3, "at 2° from c": 7.5}, "hole_mass_within_layers_mₑ": 2.5, "hole_density_of_states_mass_mₑ": 4.4, "effective_density_of_valence_states_at_300_K_per_cm3": 2.3e+20, "valence_top_at": "near k = (0.49, 0.05, −0.46)", "distance_to_the_next_valence_band_of_its_spin_eV": 0.13}, "ground_state": {"method": "r²SCAN", "program": "dft", "energy_above_hull_meV_per_atom": 73, "magnetic_order": "antiferromagnetic"}, "notes_on_the_results": {"notes": ["The gap of these bands, 0.55 eV, is well under HSE06's, 1.12, but HSE06 can overstate the gaps of such compounds, so either may be the nearer.", "The real crystal may be a metal, without these band edges.", "The remaining notes are on the crystal's structure and ground state.", "The crystal's relaxation moved far from the starting structure."]}, "run_times": {"this_property": ["r²SCAN single point with band energies, 6 runs (12 atoms, 192 k-points, spin-polarised): from 21 s (bands at 2 k-points) to 51 s (bands at 320 k-points) on 16 vCPUs (AMD EPYC), summing to 4.2 min.", "BoltzTraP2, band interpolation and Boltzmann transport (12 atoms, 14 bands, 544 irreducible k-points): 7 s on 4 vCPUs (AMD EPYC).", "Together these used 68 vCPU-minutes."]}}